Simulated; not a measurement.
{"film": "silicon-rich hydrogenated amorphous silicon nitride (SiN:H) with 13% H", "guest": "Sr", "charge": "0", "method": "Plane-wave PAW DFT in our DFT code, at Γ, in fixed periodic cells with one added atom of the guest. Many starts were proposed by a learned potential, and r²SCAN found every structure here, with a cutoff of 330 eV, coarse grids and a held total spin. Energies are single points at those structures, with a free spin and the program's search for lower electronic states, in r²SCAN, r²SCAN+rVV10 and PBEsol at 570 eV, and in HSE06 and DD-PBE0 at 510 eV. (The cutoffs are smooth, and the program's warnings quote their upper ends, 10% higher.) Another method may prefer another site, spin or path than r²SCAN's. DD-PBE0 is PBE0 with 1/ε∞ of exact exchange, here 0.25. A full shell with a wide gap was tested for a magnetic state only in r²SCAN. There is no spin–orbit coupling, and no thermal or zero-point term. A cell's highest filled and lowest empty Kohn–Sham levels are given where they lie at the guest, shifted for its images, which can put them outside the gap.", "cells": "The film is modelled by 5 periodic cells, with no surface, which were chosen from 12 for a low energy and a wide gap. Each was built from chosen groups, with no dangling bond, by Wooten, Winer and Weaire's bond switching on our own rough springs, at a chosen 2.6 g/cm³, so its chemistry is assumed, and a deposited film has more defects. The learned potential PET-MAD-S 1.6 then relaxed each, with or without a brief anneal, and kept whichever of 50 or more local disturbances lowered it, and r²SCAN+rVV10 relaxed it to zero stress. This record uses 2 of them.", "check_against_measurements": "This film and charge haven't been checked. In the method's main check, which it missed, singly charged ions' barriers in SiO₂ and As₂Se₃ were about a quarter too low. Six looser comparisons were from 56% too low to 31% too high, and four disputed or doubtful measurements were missed by factors of 2 to 9.", "known_errors": "Cells' barriers scatter by a median 21% of their mean. A missed chain leaves a barrier too high, and a missed site too low. Searched twice as hard from another seed, 11 barriers under 2.8 eV moved by a mean of 7% (37% at worst). Higher ones are usually too high: 11 moved by a mean of 12% (39% at worst), mostly downwards. The RPA, at r²SCAN's structures, differed from 113 full shells' barriers by a mean of 4%, and VASP's r²SCAN from 14 barriers by 1%. In cells four times as large, 9 barriers at charge +1 moved by a mean of 1.4%, and 3 other saddles weren't found again. Real films have rarer and deeper traps, and other defects, than a few small cells do.", "film_alone": {"atoms_in_a_cell": {"Si": 52, "N": 56, "H": 16}, "density_g_per_cm3": 2.63, "r²SCAN_permittivity_at_Γ_as_a_median_of_three_cells": {"static": 7.06, "optical": 4.07}, "gap_at_Γ_eV": {"r²SCAN": 2.62, "r²SCAN+rVV10": 2.59, "PBEsol": 2.21, "HSE06": 3.29, "DD-PBE0": 4.03}, "flaws_summed_over_these_cells": {"Si with 3 bonds": 2}}, "definitions": "A cell's barrier is the highest top on the lowest chain of hops found that takes the guest from its lowest site to a site at least 10 Å away, and counts from the lowest site. The search, in r²SCAN, pulled the guest from the low sites in many directions, ran elastic bands between some of them, converged the saddles that mattered, and relaxed to both sides of each. The other methods were run only at the first site and r²SCAN's one or two highest tops, so they can miss their own highest. It's that atom's own barrier, with no field and no other defect. The charge is the whole cell's, and the barrier has no correction for its images. The film's strain energy is that of its atoms as they stand, with the guest taken away, over the untouched film. Its lasting change compares the last site with the first, each emptied and relaxed. Two of the film's atoms count as bonded up to 0.33 Å over their covalent radii's sum, unless both are Si, Ge, B or P and they share two or more N, O or C neighbours. A bond is listed as broken or made only if their distance also changes by over 0.5 Å, and a metal's contacts with metals, Si or Ge aren't listed.", "this_charge's_mean_energy_over_the_stablest_at_mid-gap_eV": {"r²SCAN": 0.0, "HSE06": 0.2}, "methods_spread_percent_of_r²SCAN's": 12, "methods_agree_on_the_cells'_order": true, "by_cell": {"cell 1": {"search": "11 paths that a learned potential proposed, 246 pulls (7 of them drawing together atoms of the film that had lost a bond) and 15 bands met 100 sites and 31 converged saddles, in 10,140 force calls, of which the last 3,916 gained little or nothing.", "r²SCAN": {"lowest_site": {"film's_bonds_changed": {"broken": {"Si–N": 1, "Si–H": 1}, "made": {"Si–H": 1}}, "neighbours_Å": "H 2.32, N 2.45, N 2.69, N 2.89, N 2.92, Si 3.10, Si 3.12", "cell's_moment_μB": 0, "film's_strain_energy_eV": 4.03, "atoms_within_3.6_Å_of_the_guest_xyz": "H 0.72 2.15 0.49; N -0.01 -1.55 -1.91; N -2.52 0.47 -0.80; N 2.58 -0.88 0.97; N -1.71 -0.44 2.33; Si 1.52 -2.23 1.53; Si -0.39 -1.68 2.59; N 0.38 1.26 2.96; Si 1.28 2.34 1.88; Si 1.24 -2.58 -1.60; H 1.30 0.28 -3.01; Si -2.93 1.57 0.58; N 1.30 -3.13 0.05; N -1.93 2.17 1.91; Si -1.43 -1.56 -2.80"}, "highest_top": {"distance_from_the_lowest_site_Å": 2.7, "film's_bonds_changed_since_then": {"broken": {"Si–H": 1}, "made": {"Si–N": 1}}, "neighbours_Å": "H 2.13, H 2.49, N 2.80, N 2.81, N 3.02, N 3.23, N 3.24, N 3.25", "cell's_moment_μB": 0, "film's_strain_energy_eV": 4.53, "atoms_within_3.6_Å_of_the_guest_xyz": "H -2.00 -0.72 0.25; H -1.80 0.81 1.53; N 0.36 -2.03 1.89; N 0.49 0.64 2.70; N 0.59 -2.84 -0.85; Si 1.40 -2.77 0.71; N 2.85 0.84 1.27; N 1.87 2.60 -0.50; N 2.73 -1.70 0.45; H -1.07 1.69 -2.57; Si -1.18 1.22 2.83; Si 0.90 -0.99 3.21; Si 1.95 1.61 2.53"}, "hops": [{"top_eV": 2.03, "neighbours_at_the_top_Å": "H 2.13, H 2.49, N 2.80, N 2.81, N 3.02, N 3.23, N 3.24, N 3.25", "next_site_eV": 1.28, "neighbours_there_Å": "H 2.36, H 2.51, N 2.72, N 2.76, N 2.85, N 3.20", "guest_moves_Å": 2.6, "film's_largest_move_Å": 3.1, "lesser_sites_passed": 3}, {"top_eV": 1.66, "neighbours_at_the_top_Å": "H 2.73, N 2.78, H 2.78, N 2.81, N 2.87, N 2.95, N 2.97, N 3.00", "next_site_eV": 0.27, "neighbours_there_Å": "H 2.41, N 2.43, N 2.79, N 2.81, N 2.88", "guest_moves_Å": 5.4, "film's_largest_move_Å": 1.4, "lesser_sites_passed": 5}, {"top_eV": 1.18, "neighbours_at_the_top_Å": "H 2.28, N 2.43, N 2.63, N 2.72, N 2.75, N 3.21", "next_site_eV": 0.02, "neighbours_there_Å": "H 2.29, N 2.52, N 2.56, N 2.65, N 2.73, N 2.81, N 3.01, N 3.23", "guest_moves_Å": 2.4, "film's_largest_move_Å": 1.7, "lesser_sites_passed": 3}], "film's_bonds_changed_at_the_end": {"broken": {"Si–H": 1, "Si–N": 2}, "made": {"Si–N": 1, "Si–Si": 1, "Si–H": 1}}, "lasting_change_in_the_film_eV": -1.71}}, "cell 2": {"search": "3 paths that a learned potential proposed, 850 pulls (114 of them drawing together atoms of the film that had lost a bond) and 16 bands met 173 sites and 35 converged saddles, in 28,582 force calls, of which the last 14,384 gained little or nothing.", "r²SCAN": {"lowest_site": {"film's_bonds_changed": {"broken": {"Si–N": 2, "Si–Si": 1, "N–H": 1}, "made": {"Si–Si": 1, "Si–N": 1, "Si–H": 1}}, "neighbours_Å": "N 2.34, H 2.42, H 2.52, N 2.70, H 2.72, N 2.74, N 2.98, N 3.07", "cell's_moment_μB": 0, "film's_strain_energy_eV": 3.87, "atoms_within_3.6_Å_of_the_guest_xyz": "N -1.96 -1.00 -0.78; H 0.44 -1.68 1.68; H -0.18 2.23 1.15; N 0.91 1.60 -1.97; H -1.88 -0.59 1.87; N -1.70 1.96 -0.88; N 0.27 -2.37 -1.78; N 2.57 -0.31 1.65; Si 1.92 -1.90 1.67; Si -0.87 1.84 -2.48; Si -1.52 -2.22 -1.79; Si -0.96 3.12 0.22; N 3.11 -0.41 -1.08; Si 3.37 0.54 0.32; N 2.69 2.13 0.32; N 2.14 -2.72 0.20; Si 1.73 2.85 -1.01"}, "highest_top": {"distance_from_the_lowest_site_Å": 8.6, "film's_bonds_changed_since_then": {"broken": {"Si–Si": 1, "Si–N": 1}, "made": {"Si–N": 2, "Si–Si": 1}}, "neighbours_Å": "N 2.30, N 2.35, N 2.36, N 2.48, Si 2.66, N 3.06, N 3.16", "cell's_moment_μB": 0, "film's_strain_energy_eV": 6.33, "atoms_within_3.6_Å_of_the_guest_xyz": "N 1.85 0.23 1.36; N 1.03 1.98 -0.74; N -0.95 -2.05 -0.70; N -2.39 0.44 -0.46; Si -2.30 -1.32 0.23; Si 2.16 1.67 0.59; N -0.85 2.61 1.35; Si 0.40 -3.06 -0.26; Si -0.35 3.06 -0.32; N 1.92 -2.49 0.31; Si 2.64 -1.23 1.40; Si -2.40 1.40 -1.89; Si 1.47 1.86 -2.45; N -1.31 2.71 -1.72; H 1.86 -1.56 -2.53; H -2.98 1.08 1.63"}, "hops": [{"top_eV": 2.67, "neighbours_at_the_top_Å": "H 2.11, H 2.19, N 2.22, N 2.54, H 2.55, N 2.85, N 3.17", "next_site_eV": 1.21, "neighbours_there_Å": "N 2.56, N 2.57, N 2.74, H 2.77, Si 2.79, N 2.79, N 2.82, N 2.86, N 3.14, N 3.16", "guest_moves_Å": 4.6, "film's_largest_move_Å": 1.5, "lesser_sites_passed": 1}, {"top_eV": 2.13, "neighbours_at_the_top_Å": "H 2.30, N 2.71, N 2.73, N 2.74, N 2.75, N 2.76, Si 2.93, N 3.05, N 3.20", "next_site_eV": 0.43, "neighbours_there_Å": "H 2.39, N 2.59, N 2.61, N 2.68, N 2.71, N 2.79, N 2.79, N 3.14, N 3.15", "guest_moves_Å": 0.7, "film's_largest_move_Å": 1.9, "lesser_sites_passed": 1}, {"top_eV": 1.12, "neighbours_at_the_top_Å": "H 2.34, N 2.58, N 2.65, N 2.68, N 2.69, N 2.86, N 2.93, N 3.19", "next_site_eV": 0.62, "neighbours_there_Å": "H 2.33, N 2.59, N 2.63, N 2.67, N 2.76, N 2.80, N 2.81, N 3.06", "guest_moves_Å": 0.5, "film's_largest_move_Å": 1.3}, {"top_eV": 4.53, "neighbours_at_the_top_Å": "N 2.30, N 2.35, N 2.36, N 2.48, Si 2.66, N 3.06, N 3.16", "next_site_eV": 2.03, "neighbours_there_Å": "N 2.34, N 2.58, N 2.69, N 2.73, Si 2.81, Si 2.94, Si 2.99, N 3.06, N 3.18, Si 3.19", "guest_moves_Å": 5.6, "film's_largest_move_Å": 0.4}, {"top_eV": 3.22, "neighbours_at_the_top_Å": "N 2.33, N 2.39, N 2.72, Si 2.74, Si 3.16, N 3.23, Si 3.37", "next_site_eV": 2.63, "neighbours_there_Å": "N 2.23, N 2.45, N 2.53, N 2.61, N 2.73, Si 2.76, Si 2.87, N 3.06, N 3.18, Si 3.19", "guest_moves_Å": 2.6, "film's_largest_move_Å": 0.9, "lesser_sites_passed": 1}], "film's_bonds_changed_at_the_end": {"broken": {"Si–Si": 1, "Si–N": 2}, "made": {"Si–N": 2, "Si–Si": 1, "Si–H": 1}}, "lasting_change_in_the_film_eV": 0.29}}}, "doubts": ["Some of these results are doubtful; see the notes after them."], "notes_on_the_results": {"doubts": ["In cell 1 a clearly lower chain goes 9.5 Å, so the barrier depends much on the distance that is asked.", "In the single step over the highest top in cell 1, one of the film's atoms moves 3.3 Å, and the guest only 0.2 Å. That may be what frees the guest, or a lower chain may avoid it.", "At the lowest site in cell 2, the guest binds to or undoes a flaw of the cell's own (Si with 3 bonds), which may hold some of the charge, and may be rarer in a real film."]}, "run_times": ["further relaxations at one charge, in r²SCAN at the searches' cutoff, in our DFT code, 2 runs (125 atoms): 62 to 69 s each on one H100.", "a stretch of the search for hops, in r²SCAN at the searches' cutoff, in our DFT code, 5 runs (125 atoms): 361 to 1,535 s each on one H100.", "searches for saddles and their ends with a learned potential, and not DFT, 4 runs (125 atoms): 332 to 367 s each on one shared H100.", "saddles from proposed paths, in r²SCAN at the searches' cutoff, in our DFT code, 2 runs (125 atoms): 84 to 327 s each on one H100.", "bands that could complete a lower chain, in r²SCAN at the searches' cutoff, in our DFT code, 2 runs (125 atoms): 44 to 67 s each on one H100.", "single points in r²SCAN, with the search for lower states, in our DFT code, 7 runs (124 to 125 atoms): 150 to 684 s each on 8 vCPUs (AMD EPYC 9755).", "single points in r²SCAN, then r²SCAN+rVV10, then PBEsol, with the search for lower states, in our DFT code, 4 runs (125 atoms): 110 to 137 s each on 8 vCPUs (AMD EPYC 9755).", "single points in HSE06, then DD-PBE0, with the search for lower states, in our DFT code, 4 runs (125 atoms): 16 to 24 s each on one H100.", "relaxations of the film with the guest taken out, in r²SCAN at the searches' cutoff, in our DFT code, 2 runs (124 atoms): 449 to 485 s each on 4 vCPUs (AMD EPYC 9755)."]}